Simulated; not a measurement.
{"material": "amorphous SiO₂/largely crystalline HfO₂ with an oxide layer of 50% Gd and 50% Tm", "family": "dipole layers between amorphous silica and largely crystalline hafnia", "design": {"dopant": "Tm", "codopant": "Gd", "share": 50}, "added_cations_1e14_per_cm2": {"Gd": 3.63, "Tm": 3.63}, "method": "Learned potentials made this structure. NEP89 quenched the two films, and PET-MAD relaxed them, and then, with every mass set to 25 u, melted the middle of the stack at 5000 K, held it at 3200 K for 4.5 ps, cooled it to 1400 K in 9 ps and then to 100 K, and relaxed it. r²SCAN in VASP at 420 eV (PAW, Γ point, dipole correction) then relaxed it for up to 12 steps, towards 0.12 eV/Å. Atoms tagged 0 stayed where the potentials put them, and those tagged 2 moved as one body. A threshold shift is the vacuum step of a blank, which is the same stack with a layer of HfO₂, less this stack's. The learned potential is poor for open 4f shells, so it melted Y in place of Gd, and only the DFT relaxation tells the two apart. There Gd is trivalent, with its 4f electrons held in the core, so their levels are left out of the gap. The learned potential is poor for open 4f shells, so it melted Lu in place of Tm, and only the DFT relaxation tells the two apart. There Tm is trivalent, with its 4f electrons held in the core, so their levels are left out of the gap. Our DFT code has no PAW file of Eu, Gd or Yb with 4f in the core, so VASP calculated these cells. The undoped ones are our DFT code's.", "check_against_measurements": "This method missed its check: for six elements, differences between mean shifts were 0.32 V off, where 0.25 was allowed and predicting no change gives 0.44. That supports a large change's direction, and not its size. The other quantities are unchecked. Measured with Gd alone, in other stacks: about −0.35 V from a cap of unknown dose, though +0.11 V without the gate's silicon overlayer (Caraveo-Frescas et al., Applied Physics Letters, 2012). No measured shift was compared for Tm.", "limits": "There is no silicon channel, gate metal or fixed charge, and the layer was put at the interface by hand. The potentials have no explicit long-range electrostatics. PET-MAD's energies favour large dipoles more than r²SCAN's do, so it probably exaggerates differences between layers. The slab's free faces can set its gap. The melt's height is fixed by an assumed volume for each oxide, which the added thickness mostly repeats.", "note": "This is one small glass. Its step scatters from glass to glass by 0.6 to 1.2 V, depending on the layer, so only the mean of many is a prediction. A state's shares are of its weight inside VASP's PAW spheres, and another division would give other shares.", "caution": "Some of these results are doubtful; see the notes after them.", "zero_of_the_shifts": "The blank only adds HfO₂ to HfO₂, which should shift nothing, yet its vacuum step lies 0.26 ± 0.05 V from that of the stack with no layer, for an unknown cause. So the zero of these shifts is unsure by about that much, and those from the blank were mostly more negative than the measured ones.", "threshold_shift_of_all_cells_V": {"mean": -0.281, "standard_error": 0.082, "cells": 128, "mean_from_the_stack_with_no_layer": -0.016}, "r2SCAN": {"vacuum_step_hafnia_less_silica_eV": -0.884, "slab_gap_eV": 4.225, "highest_filled_state_shares": {"O": 0.94, "Si": 0.0, "Hf": 0.03, "Tm": 0.01, "Gd": 0.01}, "lowest_empty_state_shares": {"O": 0.22, "Si": 0.01, "Hf": 0.63, "Tm": 0.05, "Gd": 0.09}, "threshold_shift_V": 0.117, "largest_force_left_eV_per_angstrom": 0.381, "dopants": {"Gd": {"effective_coordination_number": 5.32, "oxygen_bond_angstrom": 2.333, "share_of_its_oxygens_on_Si": 0.44, "share_of_its_oxygens_on_Hf": 0.56}, "Tm": {"effective_coordination_number": 5.1, "oxygen_bond_angstrom": 2.186, "share_of_its_oxygens_on_Si": 0.42, "share_of_its_oxygens_on_Hf": 0.47}}, "Si_O_Si_bridges": 43, "oxygens_on_one_Si": 10, "O_O_bonds": 0}, "structure_from_the_learned_potentials": {"cell_angstrom": [10.5, 10.5, 29.0], "elements": "O Si Si O O Si Si O O Si O O O O O O Si Si O O O O O Si O O O O O Si O O Si Si Si O O O O O Si O Si O O Si O Si O O O O O O Si Si Si O Si O Si O O O O O Si Si Si O O O O O Hf O O O O O Hf O Hf O Hf O O O O Hf O O O O O Hf O Hf Hf O Hf O O Hf Hf O O O O Hf O O Hf O O Hf Hf O Hf Hf O Hf Hf O O O Hf O O O O Hf O Hf O O Hf Hf O O O O O O O O Tm O Gd Gd Gd O O O O O O Tm O Tm Tm Gd O O", "tags": "10001001011011011111001100001111101001110010110010011001110010110010011122221221212122121122222112222121121211221221121211111121211221122211111111111111111111111111", "positions_angstrom": [[1.258, 3.614, 10.554], [0.858, 0.258, 6.471], [0.683, 7.931, 6.123], [0.767, 7.976, 7.753], [8.568, 5.824, 16.7], [5.648, 7.048, 6.377], [1.409, 3.101, 6.536], [6.789, 4.133, 14.69], [6.904, 7.275, 5.325], [1.99, 1.224, 11.706], [10.166, 9.053, 12.526], [8.52, 2.298, 7.998], [6.574, 2.39, 12.666], [6.016, 10.384, 11.8], [2.857, 6.079, 7.842], [0.434, 0.918, 11.379], [5.81, 3.707, 13.443], [7.069, 1.127, 11.741], [2.788, 7.826, 12.443], [1.85, 8.717, 10.051], [10.346, 3.455, 6.278], [1.143, 9.414, 5.589], [2.235, 2.155, 12.95], [9.911, 10.17, 11.36], [4.306, 6.373, 5.721], [8.108, 4.556, 6.777], [7.948, 8.412, 7.41], [8.141, 2.042, 5.525], [6.062, 7.69, 11.708], [7.921, 2.814, 9.413], [10.288, 5.815, 11.059], [5.505, 4.989, 12.424], [5.975, 6.086, 11.317], [8.178, 8.204, 5.789], [5.778, 9.074, 10.863], [1.36, 10.481, 7.994], [1.685, 6.778, 5.595], [2.736, 1.611, 10.271], [6.572, 9.268, 9.454], [2.69, 10.307, 12.097], [8.206, 0.493, 6.079], [6.148, 6.028, 7.526], [9.792, 6.376, 15.696], [6.993, 0.261, 7.174], [2.328, 5.964, 10.37], [2.884, 8.925, 11.278], [1.627, 2.932, 8.123], [8.802, 3.104, 6.602], [10.029, 9.568, 9.803], [5.395, 8.51, 7.107], [6.852, 3.969, 9.028], [8.99, 3.656, 10.325], [4.938, 6.068, 10.014], [9.749, 0.4, 6.593], [2.838, 5.842, 6.248], [2.357, 2.978, 9.534], [8.876, 5.291, 10.408], [7.565, 5.739, 11.216], [6.639, 9.308, 7.842], [1.596, 1.596, 5.903], [1.278, 5.057, 11.215], [2.412, 4.269, 5.963], [4.249, 8.986, 10.441], [7.184, 1.649, 10.207], [9.667, 7.594, 5.599], [8.064, 9.692, 5.084], [3.511, 5.584, 9.322], [0.899, 9.18, 8.844], [7.376, 5.182, 8.094], [8.585, 5.906, 8.922], [1.548, 5.142, 12.786], [3.63, 3.961, 9.321], [4.572, 6.538, 22.105], [4.242, 8.288, 23.916], [3.093, 10.038, 23.49], [7.05, 4.788, 23.869], [8.467, 4.716, 19.378], [9.495, 8.291, 23.913], [7.093, 10.042, 21.91], [9.439, 6.525, 14.129], [0.429, 1.288, 22.383], [6.002, 4.763, 20.319], [5.686, 4.788, 22.391], [4.284, 9.935, 14.698], [3.096, 3.038, 23.487], [1.798, 4.794, 23.866], [0.668, 8.349, 20.231], [7.099, 6.532, 21.908], [8.402, 1.192, 19.693], [4.663, 8.048, 18.511], [4.569, 3.038, 22.097], [4.568, 10.041, 22.105], [9.82, 6.542, 22.1], [1.797, 1.288, 23.856], [9.494, 4.794, 23.916], [1.733, 10.165, 19.793], [3.195, 4.767, 20.236], [8.349, 6.539, 23.493], [5.684, 1.291, 22.395], [9.492, 1.284, 23.911], [8.347, 3.04, 23.498], [1.812, 6.958, 14.782], [1.844, 3.042, 21.903], [2.048, 3.023, 19.798], [4.82, 1.529, 18.4], [7.099, 3.039, 21.912], [3.042, 8.608, 19.45], [9.82, 3.042, 22.108], [0.778, 1.398, 20.356], [7.321, 9.967, 19.515], [9.814, 10.039, 22.095], [7.053, 8.288, 23.862], [10.053, 4.645, 17.982], [1.844, 10.036, 21.903], [1.848, 6.538, 21.903], [7.473, 2.876, 19.849], [7.361, 6.452, 19.828], [4.238, 1.293, 23.916], [5.847, 9.858, 15.949], [3.096, 6.538, 23.491], [5.9, 1.385, 20.174], [0.374, 1.549, 16.781], [4.604, 4.812, 18.853], [3.41, 6.369, 18.353], [0.682, 4.76, 20.206], [9.969, 7.974, 16.099], [0.435, 4.793, 22.389], [4.41, 3.222, 14.071], [1.8, 8.29, 23.86], [3.142, 1.093, 19.442], [5.527, 10.003, 18.229], [8.347, 10.038, 23.492], [7.05, 1.293, 23.871], [1.818, 6.524, 19.754], [5.918, 8.149, 20.17], [4.24, 4.784, 23.91], [0.433, 8.292, 22.385], [5.682, 8.29, 22.391], [0.368, 6.516, 18.368], [8.428, 8.109, 19.692], [4.364, 5.88, 15.037], [6.062, 6.331, 18.197], [9.213, 2.829, 17.008], [0.721, 10.371, 18.038], [4.78, 8.109, 16.526], [10.152, 0.47, 15.378], [3.644, 7.814, 14.525], [8.109, 9.742, 17.743], [6.424, 6.331, 15.818], [2.421, 4.747, 14.829], [7.287, 2.423, 16.051], [8.505, 0.356, 11.978], [0.378, 5.16, 16.059], [0.913, 3.176, 18.184], [3.644, 3.207, 18.247], [6.316, 3.068, 18.168], [1.966, 2.282, 15.809], [3.415, 1.437, 14.556], [5.151, 1.358, 16.405], [0.652, 7.175, 13.063], [9.922, 8.575, 18.127], [8.892, 9.438, 14.62], [7.318, 0.477, 15.1], [6.969, 8.304, 15.121]]}, "structure_after_r2SCAN": {"cell_angstrom": [10.5, 10.5, 29.0], "elements": "O Si Si O O Si Si O O Si O O O O O O Si Si O O O O O Si O O O O O Si O O Si Si Si O O O O O Si O Si O O Si O Si O O O O O O Si Si Si O Si O Si O O O O O Si Si Si O O O O O Hf O O O O O Hf O Hf O Hf O O O O Hf O O O O O Hf O Hf Hf O Hf O O Hf Hf O O O O Hf O O Hf O O Hf Hf O Hf Hf O Hf Hf O O O Hf O O O O Hf O Hf O O Hf Hf O O O O O O O O Tm O Gd Gd Gd O O O O O O Tm O Tm Tm Gd O O", "tags": "10001001011011011111001100001111101001110010110010011001110010110010011122221221212122121122222112222121121211221221121211111121211221122211111111111111111111111111", "positions_angstrom": [[1.27, 3.665, 10.48], [0.858, 0.258, 6.471], [0.683, 7.931, 6.123], [0.767, 7.976, 7.753], [8.748, 6.032, 16.661], [5.648, 7.048, 6.377], [1.409, 3.101, 6.536], [6.899, 4.139, 14.502], [6.904, 7.275, 5.325], [1.967, 1.323, 11.661], [10.278, 9.108, 12.459], [8.52, 2.298, 7.998], [6.644, 2.424, 12.556], [6.058, 10.39, 11.781], [2.857, 6.079, 7.842], [0.441, 0.962, 11.25], [5.852, 3.706, 13.322], [7.122, 1.111, 11.726], [2.764, 7.878, 12.381], [1.846, 8.784, 10.06], [10.346, 3.455, 6.278], [1.143, 9.414, 5.589], [2.176, 2.282, 12.892], [9.95, 10.186, 11.278], [4.306, 6.373, 5.721], [8.108, 4.556, 6.777], [7.948, 8.412, 7.41], [8.141, 2.042, 5.525], [5.982, 7.704, 11.711], [7.935, 2.82, 9.416], [10.309, 5.869, 10.985], [5.524, 4.947, 12.267], [5.984, 6.118, 11.245], [8.178, 8.204, 5.789], [5.768, 9.095, 10.853], [1.36, 10.481, 7.994], [1.685, 6.778, 5.595], [2.782, 1.661, 10.259], [6.573, 9.235, 9.45], [2.665, 10.408, 12.12], [8.206, 0.493, 6.079], [6.148, 6.028, 7.526], [9.896, 6.322, 15.475], [6.993, 0.261, 7.174], [2.361, 6.012, 10.326], [2.871, 9.023, 11.279], [1.627, 2.932, 8.123], [8.802, 3.104, 6.602], [10.005, 9.555, 9.745], [5.395, 8.51, 7.107], [6.852, 3.969, 9.028], [8.976, 3.694, 10.336], [4.97, 6.129, 9.935], [9.749, 0.4, 6.593], [2.838, 5.842, 6.248], [2.398, 3.016, 9.504], [8.889, 5.334, 10.385], [7.589, 5.853, 11.171], [6.639, 9.308, 7.842], [1.596, 1.596, 5.903], [1.289, 5.109, 11.136], [2.412, 4.269, 5.963], [4.233, 9.116, 10.441], [7.26, 1.606, 10.18], [9.667, 7.594, 5.599], [8.064, 9.692, 5.084], [3.54, 5.615, 9.293], [0.899, 9.18, 8.844], [7.376, 5.182, 8.094], [8.594, 5.917, 8.888], [1.572, 5.175, 12.693], [3.674, 3.99, 9.291], [4.779, 6.584, 21.594], [4.449, 8.334, 23.405], [3.301, 10.084, 22.979], [7.258, 4.834, 23.359], [8.678, 4.816, 19.203], [9.702, 8.337, 23.402], [7.301, 10.088, 21.4], [9.418, 6.258, 13.942], [0.637, 1.334, 21.873], [6.168, 4.831, 19.833], [5.894, 4.834, 21.881], [4.379, 9.848, 14.416], [3.304, 3.084, 22.977], [2.006, 4.84, 23.355], [0.826, 8.415, 19.752], [7.307, 6.578, 21.398], [8.598, 1.097, 19.289], [4.85, 8.07, 18.118], [4.777, 3.084, 21.586], [4.775, 10.087, 21.595], [10.028, 6.588, 21.59], [2.004, 1.334, 23.345], [9.701, 4.84, 23.406], [1.898, 10.193, 19.331], [3.386, 4.804, 19.747], [8.557, 6.585, 22.982], [5.892, 1.337, 21.884], [9.699, 1.33, 23.401], [8.555, 3.086, 22.988], [1.93, 6.831, 14.699], [2.051, 3.088, 21.393], [2.308, 3.053, 19.325], [5.002, 1.568, 17.969], [7.307, 3.085, 21.401], [3.18, 8.622, 18.987], [10.027, 3.088, 21.597], [0.964, 1.453, 19.826], [7.445, 10.0, 19.058], [10.021, 10.085, 21.584], [7.26, 8.334, 23.351], [10.25, 4.727, 17.838], [2.051, 10.082, 21.392], [2.056, 6.584, 21.393], [7.779, 2.867, 19.279], [7.54, 6.477, 19.36], [4.446, 1.339, 23.405], [5.98, 9.858, 15.596], [3.303, 6.584, 22.98], [6.133, 1.404, 19.689], [0.405, 1.623, 16.726], [4.808, 4.843, 18.377], [3.614, 6.412, 17.908], [0.879, 4.818, 19.717], [10.162, 7.986, 15.611], [0.642, 4.839, 21.878], [4.46, 3.162, 13.906], [2.008, 8.336, 23.35], [3.313, 1.116, 18.981], [5.629, 10.02, 17.834], [8.555, 10.084, 22.981], [7.258, 1.339, 23.36], [2.073, 6.626, 19.277], [6.08, 8.199, 19.735], [4.448, 4.83, 23.4], [0.641, 8.338, 21.874], [5.89, 8.336, 21.881], [0.64, 6.613, 17.925], [8.546, 8.186, 19.213], [4.537, 5.818, 14.752], [6.226, 6.37, 17.777], [9.184, 2.916, 17.36], [0.8, 10.326, 17.604], [5.031, 8.077, 16.16], [9.67, 1.12, 15.314], [3.736, 7.737, 14.37], [8.155, 9.803, 17.184], [6.657, 6.356, 15.455], [2.545, 4.634, 14.63], [7.65, 2.341, 15.695], [8.562, 0.336, 11.96], [0.387, 5.024, 15.823], [1.167, 3.28, 17.739], [3.837, 3.235, 17.798], [6.476, 3.087, 17.738], [1.994, 1.935, 15.652], [3.494, 1.307, 14.352], [5.276, 1.331, 16.011], [0.661, 7.182, 13.068], [10.04, 8.532, 17.702], [8.953, 9.675, 14.39], [7.234, 0.517, 14.516], [7.179, 8.369, 14.764]]}, "notes_on_the_results": {"known_limit": "Where our DFT code holds a lanthanide's 4f shell in the core, it uses pslibrary's PAW files with an added f projector. That projector was set by agreement with VASP, so a repeat in VASP isn't wholly independent. "}, "run_times": ["melt and quench of 2 cells with the learned potential PET-MAD, 64 runs (164 atoms): 3,252 to 5,712 s each on 4 vCPUs (AMD EPYC, Intel Xeon).", "r²SCAN relaxation in VASP, 128 runs (164 atoms): 1,380 to 11,804 s each on 16 vCPUs (AMD EPYC, Intel Xeon).", "HSE06 single point in VASP, 4 runs (164 atoms): 1,364 to 2,276 s each on 16 vCPUs (AMD EPYC)."]}